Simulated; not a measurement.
{"formula": "Ti3NbGa", "space_group": "P2_1/m", "property": "magnetic ground state among collinear orders", "method": {"name": "r²SCAN", "program": "dft", "known_error": "On metals with no moment on V to Ni or in an f shell in our tests, it told rightly whether a magnet has a net moment or is an antiferromagnet in 4 of 7, gave moments to 7 of 18 that have no magnetic order, and made weak magnets' moments several times too large. Its competing phases and elements may have used any of our builds. Put on one zero, their energies agreed within 0.13 meV per atom in nine of ten, but about one magnetic run in fifty ended in another state."}, "notes": ["The moments are spins alone, and a site's is that within a sphere whose radius is about 0.4 of its atom's shortest bond.", "A label such as Ti1 counts that element's sites, in the structure's order.", "The polarisation is averaged over about 0.1 eV.", "r²SCAN can give a metal moments that are too large, or that the real one lacks, and can choose the wrong order."], "caution": "Some of these results are doubtful; see the notes after them.", "values": {"magnetic_order": "ferromagnetic", "kind_of_order_is_decided_in_this_method": true, "net_moment_μB_per_formula_unit": 1.68, "magnetisation_T": 0.23, "site_moments_μB": {"Ti1": 0.19, "Ti2": 0.89, "Ti3": 0.63, "Nb": -0.41}, "spin_polarisation_at_fermi_level_percent": 10, "list_of_orders": [{"order": "parallel spins", "energy_meV_per_magnetic_atom": 0}, {"order": "spins opposed in none of the Ti2–Ti3 pairs at 2.76 Å, all of the Ti3–Ti3 pairs at 2.81 Å and all of the Nb–Ti2 pairs at 2.82 Å (0.3 to 0.8 μB on only 2/3 of the Ti and 0.2 μB on Nb)", "energy_meV_per_magnetic_atom": 24}, {"order": "spins opposed in none of the Ti1–Ti2 pairs at 2.72 Å, none of the Ti2–Ti3 pairs at 2.76 Å, all of the Ti1–Ti3 pairs at 2.80 Å and none of the Ti3–Ti3 pairs at 2.81 Å (0.1 μB on Nb)", "energy_meV_per_magnetic_atom": 25}, {"order": "spins opposed in all of the Ti1–Ti2 pairs at 2.72 Å, all of the Ti2–Ti3 pairs at 2.76 Å, none of the Ti1–Ti3 pairs at 2.80 Å and all of the Ti3–Ti3 pairs at 2.81 Å (0.2 to 0.5 μB on Ti and no moment on Nb)", "energy_meV_per_magnetic_atom": 37}]}, "structure": {"cell": {"a": 5.252, "b": 4.622, "c": 7.215, "beta": 105.45}, "sites": [["Ti", "2e", 0.0238, 0.25, 0.3739], ["Ti", "2e", 0.6557, 0.25, 0.5769], ["Ti", "2e", 0.843, 0.25, 0.9724], ["Nb", "2e", 0.2655, 0.25, 0.7804], ["Ga", "2e", 0.4266, 0.25, 0.1903]], "relaxed_in": "r²SCAN", "starting_structure": "a calculated one from the Alexandria database"}, "ground_state": {"method": "r²SCAN", "program": "dft", "energy_above_hull_meV_per_atom": 72}, "notes_on_the_results": {"notes": ["By their coarse meshes of k-points, the list's energies can be several meV off.", "The opposed moments on Nb are too small to count in the order's name, and over 0.5 μB they would make it ferrimagnetic.", "This is the lowest state found from 34 collinear starts. The list's distances and energies, per magnetic atom, are from rougher runs with fewer k-points, on the structure relaxed from parallel spins. With the two compared states relaxed and with the full k-points, the best other state (spins opposed in none of the Ti1–Ti2 pairs at 2.72 Å, none of Ti2–Ti3 at 2.76 Å, all of Ti1–Ti3 at 2.80 Å and none of Ti3–Ti3 at 2.81 Å) lies 20 meV per magnetic atom higher. The list leaves out further states, from +30 up. The atoms that count as magnetic here are 2/3 of the Ti."]}}